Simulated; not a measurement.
{"formula": "Ag2InAlSe4", "space_group": "I-4", "property": "orbital make-up of the electronic states", "method": {"name": "r²SCAN+rVV10, with Löwdin's projections of the states", "program": "our DFT code", "known_error": "In our tests on 61 crystals, our DFT code and VASP agreed within 0.05 eV on a centre and 1 point on a share nine times in ten, but another choice of orbitals often changes a share by 10 to 60% of itself, and typically moves a centre by 0.1 eV, or by 0.3 for an early metal's d and 0.7 for a metal's p."}, "notes": ["Our DFT code projects the states on free atoms' orbitals, made orthogonal by Löwdin's method, and our own script averages over energy, so counts and shares are approximate.", "A shell's centre is the mean energy of the middle 80% of its filled states, over all its element's atoms, and its marks are the means around their 10% and 90% points. Its count includes its share of the bonds, so a formally empty shell has one too.", "The shares of the highest filled and the lowest empty state are means over any states that are degenerate with them. Those within 0.3 eV can differ, since a flatter band nearby can outweigh that state.", "These states are calculated without spin–orbit coupling, which would split In 5p and Se 4p.", "The remaining notes are on the crystal's structure and ground state.", "r²SCAN+rVV10 puts Cu's and Ag's filled d levels too high, so such a compound's gap is typically 0.6 to 1.1 eV too narrow, and can close."], "caution": "Some of these results are doubtful; see the notes after them.", "structure": {"cell": {"a": 6.049, "c": 11.323}, "sites": [["Ag", "2a", 0, 0, 0], ["Ag", "2c", 0, 0.5, 0.25], ["In", "2b", 0, 0, 0.5], ["Al", "2d", 0, 0.5, 0.75], ["Se", "8g", 0.2292, 0.2652, 0.632]], "relaxed_in": "r²SCAN+rVV10", "starting_structure": "a calculated one from the Materials Project"}, "values": {"filled_shells": {"Ag 4d": {"electrons_per_atom": 9.9, "centre_eV": -3.06, "lower_mark_eV": -4.1, "upper_mark_eV": -1.2}, "In 5s": {"electrons_per_atom": 1.0, "centre_eV": -6.25, "lower_mark_eV": -12.5, "upper_mark_eV": -3.3}, "In 5p": {"electrons_per_atom": 1.6, "centre_eV": null, "lower_mark_eV": null, "upper_mark_eV": -1.5}, "Al 3p": {"electrons_per_atom": 1.6, "centre_eV": null, "lower_mark_eV": null, "upper_mark_eV": -1.7}, "Se 4p": {"electrons_per_atom": 4.7, "centre_eV": -2.79, "lower_mark_eV": -5.2, "upper_mark_eV": -0.6}}, "shares_within_0.3_eV_of_the_valence_band_top_percent": {"Se 4p": 69, "Ag 4d": 26, "In 5p": 1, "Al 3p": 1, "the rest": 3}, "shares_within_0.3_eV_of_the_conduction_band_bottom_percent": {"In 5s": 19, "Se 4p": 17, "Ag 4d": 1, "the rest": 63}, "shares_of_the_highest_filled_state_percent": {"Se 4p": 71, "Ag 4d": 24, "Al 3p": 2, "the rest": 3}, "shares_of_the_lowest_empty_state_percent": {"In 5s": 20, "Se 4p": 8, "the rest": 72}}, "ground_state": {"method": "r²SCAN+rVV10", "program": "our DFT code", "energy_above_hull_meV_per_atom": 1, "magnetic_order": "none"}, "notes_on_the_results": {"notes": ["Part of In 5p lies far down, among the s bands, which pull its lower mark down to −12.9 eV, and can pull its centre too, which comes out at −5.31 eV, so neither is given as a value.", "Part of Al 3p lies far down, among the s bands, which pull its lower mark down to −13.0 eV, and can pull its centre too, which comes out at −6.10 eV, so neither is given as a value.", "Energies are from the valence-band top, and states are counted down to −12 eV, or −17 for In 5s, In 5p, Al 3p and Se 4p. A shell may have gaps between its marks, so its centre is a mean and needn't be a level. Weight in a distant band can pull a mark far out, and the centre too.", "The rest of the states lies in shells that aren't named, such as most elements' outer s, or in no orbital, as between the atoms. At the conduction-band bottom it is so large that the named shells are a poor description. Most metals' empty p shells aren't projected on, so their neighbours' counts and shares take in part of that weight."]}, "run_times": {"this_property": ["Our DFT code, r²SCAN+rVV10 single point with density of states (8 atoms, 5×5×5 k-mesh, 11×11×11 k-mesh for the density of states): 24 s on 16 vCPUs (AMD EPYC)."]}}